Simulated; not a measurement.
{"formula": "Ba3SrMo4O16", "space_group": "P1", "property": "effective masses", "method": {"name": "r²SCAN without spin–orbit coupling or phonons, as the bare bands' conductivity masses, averaged over each edge's carriers at 300 K", "program": "The DFT code and BoltzTraP2 26.3.1"}, "notes": ["A carrier's mass is the harmonic mean over directions.", "The distance to the next band is the least at one k-point, among the states within 0.1 eV of the edge.", "The calculated cell is nearly 2 copies of a smaller one. That folds the bands, so the next band can be the same one, brought from another wavevector.", "The remaining notes are on the crystal's structure and ground state.", "In a wide-gap oxide of Ti, V, Nb, Ta, Mo or W, the gap in r²SCAN is typically 0 to 15% below the measured edge of absorption, by our tests."], "caution": "Some of these results are doubtful; see the notes after them.", "structure": {"cell": {"a": 5.561, "b": 7.418, "c": 10.814, "alpha": 72.61, "beta": 75.07, "gamma": 68}, "sites": [["Ba", "1a", 0, 0, 0], ["Ba", "1a", 0.0032, 0.5022, 0.4957], ["Ba", "1a", 0.7504, 0.6244, 0.8725], ["Sr", "1a", 0.7507, 0.1268, 0.3742], ["Mo", "1a", 0.2505, 0.3705, 0.1279], ["Mo", "1a", 0.2509, 0.8815, 0.6182], ["Mo", "1a", 0.5009, 0.755, 0.2526], ["Mo", "1a", 0.5023, 0.2474, 0.743], ["O", "1a", 0.0366, 0.1095, 0.5401], ["O", "1a", 0.0513, 0.6073, 0.0522], ["O", "1a", 0.081, 0.1981, 0.1547], ["O", "1a", 0.1098, 0.6926, 0.6445], ["O", "1a", 0.1848, 0.8163, 0.3503], ["O", "1a", 0.19, 0.3037, 0.8444], ["O", "1a", 0.2941, 0.8854, 0.774], ["O", "1a", 0.3152, 0.3676, 0.2806], ["O", "1a", 0.461, 0.7572, 0.0948], ["O", "1a", 0.4605, 0.2431, 0.5867], ["O", "1a", 0.5539, 0.3141, 0.0201], ["O", "1a", 0.5649, 0.8333, 0.5175], ["O", "1a", 0.6545, 0.4285, 0.7215], ["O", "1a", 0.6596, 0.9318, 0.2333], ["O", "1a", 0.6961, 0.5156, 0.3288], ["O", "1a", 0.7055, 0.0152, 0.8218]], "relaxed_in": "r²SCAN", "starting_structure": "a calculated one from the Materials Project"}, "values": {"electron_mass_mₑ": 3.5, "electron_masses_by_direction_mₑ": {"at 19° from [11−1]": 2.4, "at 18° from [1−11]": 2.5, "at 24° from [1−1−1]": 36}, "electron_density_of_states_mass_mₑ": 4.2, "effective_density_of_conduction_states_at_300_K_per_cm3": 2.2e+20, "distance_to_the_next_conduction_band_eV": 0.07, "hole_mass_mₑ": 5.7, "hole_masses_by_direction_mₑ": {"at 15° from a": 3.9, "at 12° from [11−1]": 5.2, "at 26° from [1−1−1]": 13}, "hole_density_of_states_mass_mₑ": 8.4, "effective_density_of_valence_states_at_300_K_per_cm3": 6.1e+20, "distance_to_the_next_valence_band_eV": 0.0}, "ground_state": {"method": "r²SCAN", "program": "dft", "energy_above_hull_meV_per_atom": 5, "magnetic_order": "none"}, "notes_on_the_results": {"on_the_method": {"known_error": "We have no test on bands as narrow as its electrons' and holes', whose masses depend strongly on the functional, and whose real carriers often hop as small polarons."}}, "run_times": {"this_property": ["r²SCAN single point with band energies, 5 runs (24 atoms, 24 k-points): from 27 s (bands at 74 k-points) to 73 s (bands at 320 k-points) on 16 vCPUs (AMD EPYC), summing to 4.7 min.", "BoltzTraP2, band interpolation and Boltzmann transport (24 atoms, 18 bands, 585 irreducible k-points): 12 s on 4 vCPUs (AMD EPYC).", "Together these used 76 vCPU-minutes."]}}